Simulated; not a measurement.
{"formula": "Sr2CoSbO6", "space_group": "C2/m", "property": "magnetic ground state among collinear orders", "method": {"name": "r²SCAN+U (U = 2.3 eV on Co)", "program": "dft", "known_error": "On oxides and halides with a U in our tests, it told rightly whether a magnet has a net moment or is an antiferromagnet in 158 of 184, missed measured ordered moments by 0.3 μB on average, and gave an order to 10 of 11 that really have none. Its competing phases and elements may have used one too. Put on one zero, their energies agreed within 0.13 meV per atom in nine of ten, but about one magnetic run in fifty ended in another state."}, "notes": ["The moments are spins alone, and a site's is that within a sphere whose radius is about 0.4 of its atom's shortest bond.", "A label such as O1 counts that element's sites, in the structure's order.", "The values with spin–orbit coupling rest on a further run, with no atom moved and the spins started along c. All the others leave it out.", "In our tests on oxides, the gap in r²SCAN with a U missed measured ones by 0.5 eV on average, and was about as often too wide as too narrow."], "caution": "Some of these results are doubtful; see the notes after them.", "structure": {"cell": {"a": 9.544, "b": 5.648, "c": 5.687, "beta": 126.13}, "sites": [["Sr", "4i", 0.2497, 0, 0.7481], ["Co", "2a", 0, 0, 0], ["Sb", "2d", 0, 0.5, 0.5], ["O", "4i", 0.2435, 0, 0.1934], ["O", "8j", 0.0271, 0.2548, 0.2837]], "relaxed_in": "r²SCAN+U (U = 2.3 eV on Co)", "starting_structure": "a calculated one from the Materials Project"}, "values": {"magnetic_order": "antiferromagnetic", "kind_of_order_is_decided_in_this_method": false, "net_moment_μB_per_formula_unit": 0.0, "site_moments_μB": {"Co": [2.98, -2.98], "O1": [0.14, -0.14], "O2": [0.05, -0.05]}, "with_spin_orbit": {"sizes_of_spin_moments_μB": {"Co": 2.98}}, "without_it_on_the_same_k_points": {"sizes_of_spin_moments_μB": {"Co": 2.99}}, "list_of_orders": [{"order": "the ground state's order (spins opposed in all of the Co–Co pairs at 5.54 Å, all at 5.58 Å and none at 5.69 Å)", "energy_meV_per_magnetic_atom": -54}, {"order": "spins opposed in half of the Co–Co pairs at 5.54 Å, half at 5.58 Å and all at 5.69 Å", "energy_meV_per_magnetic_atom": -50}, {"order": "spins opposed in none of the Co–Co pairs at 5.54 Å, all at 5.58 Å and all at 5.69 Å", "energy_meV_per_magnetic_atom": -39}, {"order": "spins opposed in half of the Co–Co pairs at 5.54 Å, half at 5.58 Å and none at 5.69 Å", "energy_meV_per_magnetic_atom": -38}, {"order": "parallel spins", "energy_meV_per_magnetic_atom": 0}]}, "ground_state": {"method": "r²SCAN+U", "program": "dft", "energy_above_hull_meV_per_atom": 5}, "notes_on_the_results": {"notes": ["By their coarse meshes of k-points, the list's energies can be several meV off.", "Spins are opposed in all of the Co–Co pairs at 5.54 Å and in all at 5.58 Å. The spins form alternating (100) layers, 3.9 Å apart.", "This is the lowest state found from seven collinear starts. The list's distances and energies, per Co, are from rougher runs with fewer k-points, on the structure relaxed from parallel spins. With the two compared states relaxed and with the full k-points, this state lies 55 meV per Co below parallel spins. The list leaves out further states, from −34 up.", "The electrons with a U may settle in several states, and this is the lowest that a search found in this cell."]}}